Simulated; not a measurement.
{"formula": "PdSe2", "space_group": "P2_1/c", "property": "point defect", "of": {"defect": "Sb on Se's site"}, "method": {"name": "r²SCAN+rVV10 supercell at one k-point, searched from several starting structures in PBEsol, corrected for its size, and set against HSE06's band edges", "program": "VASP 6.6.1, with our DFT code for the band edges and the permittivity, and pydefect 0.10.1 for the correction", "known_error": "Twenty-four acceptors' levels were 0.26 eV from measured ones on average, and mostly too deep; formation energies were 0.5 eV off for Schottky and Frenkel pairs, nearly all in halides, and a like calculation of neutral oxygen vacancies was 0.8 eV off."}, "notes": ["Charges from +1 to −1 were calculated, in a supercell of 48 atoms whose images lie 10.1 Å apart. There, at one mean-value k-point, away from Γ, VASP relaxed nine defect structures with PBEsol, and then, with r²SCAN+rVV10, the best at each charge that the defect held. A relaxation stops, often at its first step in the second functional, once it is predicted to gain under 4 meV more in the first or 8 meV in the second, and that gain is counted. One that runs out of steps may have up to 50 meV left. The size correction (after Kumagai and Oba) uses a static permittivity of 9.0 to 18.1 by axis.", "This method has missed carriers that trap themselves on low-spin Co in its oxides, so it may miss one on Pd here, and a level near a band edge may in truth be deeper.", "Only the nearest neighbours are listed, so longer bonds may be left out."], "caution": "Some of these results are doubtful; see the notes after them.", "structure": {"cell": {"a": 4.176, "b": 5.723, "c": 5.88, "beta": 110.62}, "sites": [["Pd", "2a", 0, 0, 0], ["Se", "4e", 0.191, 0.1098, 0.6658]], "relaxed_in": "r²SCAN+rVV10", "starting_structure": "a calculated one from the Alexandria database"}, "values": {"host_band_gap_eV": 1.04, "stable_charges": [0, -1], "further_charges_may_be_stable": true, "transition_levels": [{"charges": "0/-1", "above_valence_band_eV": null, "below_conduction_band_eV": null}], "formation_energy_with_fermi_level_at_valence_band_top_eV": {"0": null, "-1": 1.43}, "formation_energy_with_fermi_level_in_mid_gap_eV": 0.91, "growth_for_these_energies": {"favours_the_defect": "most", "chemical_potentials_from_elements_at_0_K_eV": {"Sb": -0.6, "Se": -0.18}, "in_equilibrium_with": ["solid PdSbSe from the Materials Project"]}, "unpaired_electrons": {"0": 1, "-1": 0}}, "ground_state": {"method": "r²SCAN+rVV10", "program": "our DFT code", "energy_above_hull_meV_per_atom": 10, "magnetic_order": "none"}, "notes_on_the_results": {"notes": ["Aligned by the mean electrostatic potential, HSE06's valence-band top lies 0.43 eV below r²SCAN+rVV10's, and its conduction-band bottom 0.19 eV above r²SCAN+rVV10's, whose gap is 0.42 eV with the supercell's settings. Unless it is said below, a deep level stays put while those edges move, so its depth changes by that edge's shift.", "At a charge of 0 the hole has a wide orbital made of the band's own states, so that hole's energy is counted from the valence-band top, and moves with it from r²SCAN to HSE06. It isn't clear whether one of its orbitals shifts with a band edge from r²SCAN to HSE06, which leaves its acceptor level (between 0.11 and 0.53 eV above the valence-band top) unsettled.", "At a charge of −1, it has 3 Pd at 2.59 to 3.08 Å and 1 Se at 2.60 Å, where Se had 1 Se at 2.40 Å and 2 Pd at 2.45 Å. At a charge of 0, with one unpaired electron and 35% of the atoms' spin on one Pd and one Sb, it has 3 Pd at 2.54 to 2.88 Å and 1 Se at 2.58 Å, where Se had 1 Se at 2.40 Å and 2 Pd at 2.45 Å.", "These numbers aren't settled, and are only for information. With the Fermi level at the valence-band top, the formation energy came out at 1.49 eV at a charge of +1 and 1.32 eV at 0. Counted from the valence-band top, the runs put the level (0/−1) at 0.11 eV.", "The remaining notes are on the crystal's structure and ground state.", "The crystal lies 10 meV per atom above another structure of this formula, one built by analogy with a form of PtSe₂, in space group P-3m1.", "In r²SCAN+rVV10, a gap as narrow as this crystal's is often half the real one, or less."]}, "run_times": {"this_property": ["Our DFT code, r²SCAN single point, 2 runs (6 atoms): 7 s (72 k-points) and 16 s (320 k-points) on 4 vCPUs (AMD EPYC).", "Our DFT code, r²SCAN single point with band energies (6 atoms, 162 k-points, bands at 277 k-points): 10 s on 16 vCPUs (AMD EPYC).", "Our DFT code, r²SCAN single point with band energies, 2 runs (6 atoms, 162 k-points): 10 s (bands at 15 k-points) and 12 s (bands at 44 k-points) on 4 vCPUs (AMD EPYC).", "Our DFT code, HSE06 single point with band energies (6 atoms, 126 k-points, bands at 8 k-points): 2.4 min on 16 vCPUs (Intel Xeon).", "Our DFT code, r²SCAN single point with band energies (6 atoms, 160 k-points, bands at 4 k-points): 16 s on 4 vCPUs (Intel Xeon).", "Our DFT code, r²SCAN DFPT Γ-point phonons, permittivity and Born charges with their ground state (6 atoms, 320 k-points, further k-points of its own for the field's response): 1.8 min on 16 vCPUs (Intel Xeon).", "pydefect, finite-size charge corrections, 8 runs: 1 to 3 s each on 4 vCPUs (AMD EPYC), summing to 21 s.", "Its runs, timed or not, include those on the perfect crystal, and any on an element, but not those behind its hull of competing phases."]}}